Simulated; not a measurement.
{"formula": "HgInBF4", "space_group": "C2/m", "property": "spin–orbit splittings at the band edges", "method": {"name": "r²SCAN with spin–orbit coupling", "program": "dft", "known_error": "In our tests on 11 semiconductors with no atom heavier than tellurium, r²SCAN's split-off energies were typically 5% under the measured ones (in Carrier and Wei, arXiv:cond-mat/0403409), while its gaps are usually too narrow, and its spin splittings have had only one test against measurement (Sakano et al., arXiv:1205.3005)."}, "notes": ["The bands, and so the gap, were made self-consistent with spin–orbit coupling, with no atom moved.", "The crystal has an inversion, which with time reversal keeps every level twofold, so no band's spins are split.", "Coordinates of k are in the reciprocal axes of the conventional cell."], "caution": "The crystal's structure or ground state is in some doubt; see the notes after the results.", "values": {"r²SCAN_gap_without_the_coupling_eV": 0.95, "r²SCAN_gap_with_the_coupling_eV": 0.87, "valence_top_at": "zone-boundary point k = (0, 0, 0.5)", "conduction_bottom_at": "near k = (0.99, 0.31, −0.49)", "valence_spin_splitting_meV": 0, "valence_spin_splitting_coefficient_α_eV_Å": 0, "conduction_spin_splitting_meV": 0, "conduction_spin_splitting_coefficient_α_eV_Å": 0}, "structure": {"cell": {"a": 12.844, "b": 5.621, "c": 7.108, "beta": 115.8}, "sites": [["Hg", "4i", 0.0744, 0, 0.2334], ["In", "4i", 0.2934, 0, 0.7081], ["B", "4i", 0.3625, 0, 0.2097], ["F", "4i", 0.2525, 0, 0.037], ["F", "4i", 0.4454, 0, 0.1311], ["F", "8j", 0.1254, 0.2966, 0.6692]], "relaxed_in": "r²SCAN+rVV10", "starting_structure": "a calculated one from the Alexandria database"}, "ground_state": {"method": "r²SCAN+rVV10", "program": "dft", "energy_above_hull_meV_per_atom": 43, "magnetic_order": "none"}, "notes_on_the_results": {"notes": ["Without the coupling, neither edge is a threefold level that lies clear of the other bands, so no split-off energy is given.", "The remaining notes are on the crystal's structure and ground state.", "The crystal's strongest bonds, judged by their lengths, formed layers before its relaxation, and now form a three-dimensional network.", "At its size, the gap in r²SCAN+rVV10 is typically 20 to 40% too narrow, by our tests, and can be under half the real one."]}, "run_times": {"this_property": ["r²SCAN single point (14 atoms, 48 k-points): 15 s on 4 vCPUs (Intel Xeon).", "r²SCAN single point (14 atoms, 200 k-points): 8 s on 16 vCPUs (Intel Xeon).", "r²SCAN single point with band energies (14 atoms, 48 k-points, bands at 93 k-points): 11 s on 16 vCPUs (Intel Xeon).", "r²SCAN single point with band energies (14 atoms, 48 k-points, bands at 31 k-points): 21 s on 4 vCPUs (Intel Xeon).", "r²SCAN+SOC single point with band energies (14 atoms, 48 k-points, with a search for the band edges over many further k-points): 26 s on 16 vCPUs (Intel Xeon).", "Together these used 14 vCPU-minutes."]}}